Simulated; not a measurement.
{"formula": "KC6HO4Cl2·2H2O", "space_group": "P2_1/c", "property": "electric field gradients and quadrupole couplings", "method": {"name": "r²SCAN+rVV10", "program": "dft", "known_error": "In our tests on 74 crystals, 83 quadrupole couplings of various elements lay typically 10% from the measured ones, and within 25% four times in five, though small ones can be far off."}, "notes": ["The gradients are for atoms at rest. Vzz is the tensor's principal value of largest size. A coupling is the size of eQVzz/h, for the isotope's tabulated quadrupole moment Q (Stone, IAEA, INDC(NDS)-0833, 2021). A site's number counts its element's sites in the structure's order.", "Our tests had no ²H. Where water or a CH₃, NH₃ or NH₄ group turns, a measured coupling is an average, and can be far smaller.", "The remaining notes are on the crystal's structure and ground state.", "The gap in r²SCAN+rVV10 is typically 20 to 30% too narrow, by our tests."], "caution": "Some of these results are doubtful; see the notes after them.", "values": {"sites": {"K": {"Vzz_1e21_V_per_m2": -1.63, "asymmetry": 0.67, "isotope": "39K", "quadrupole_coupling_size_MHz": 2.37, "highest_NQR_line_MHz": 1.27}, "H1": {"Vzz_1e21_V_per_m2": 3.36, "asymmetry": 0.13, "isotope": "2H", "quadrupole_coupling_size_MHz": 0.233, "highest_NQR_line_MHz": 0.182}, "H2": {"Vzz_1e21_V_per_m2": 3.02, "asymmetry": 0.13, "isotope": "2H", "quadrupole_coupling_size_MHz": 0.209, "highest_NQR_line_MHz": 0.164}, "H3": {"Vzz_1e21_V_per_m2": 4.01, "asymmetry": 0.11, "isotope": "2H", "quadrupole_coupling_size_MHz": 0.277, "highest_NQR_line_MHz": 0.215}, "H4": {"Vzz_1e21_V_per_m2": 4.04, "asymmetry": 0.1, "isotope": "2H", "quadrupole_coupling_size_MHz": 0.279, "highest_NQR_line_MHz": 0.216}, "H5": {"Vzz_1e21_V_per_m2": 2.34, "asymmetry": 0.09, "isotope": "2H", "quadrupole_coupling_size_MHz": 0.162, "highest_NQR_line_MHz": 0.125}, "C1": {"Vzz_1e21_V_per_m2": 3.28, "asymmetry": 0.33}, "C2": {"Vzz_1e21_V_per_m2": 3.75, "asymmetry": 0.1}, "C3": {"Vzz_1e21_V_per_m2": 3.96, "asymmetry": 0.13}, "C4": {"Vzz_1e21_V_per_m2": 3.0, "asymmetry": 0.45}, "C5": {"Vzz_1e21_V_per_m2": 3.63, "asymmetry": 0.25}, "C6": {"Vzz_1e21_V_per_m2": -3.3, "asymmetry": 0.5}, "O1": {"Vzz_1e21_V_per_m2": -15.2, "asymmetry": 0.23, "isotope": "17O", "quadrupole_coupling_size_MHz": 9.39, "highest_NQR_line_MHz": 2.79}, "O2": {"Vzz_1e21_V_per_m2": -16.9, "asymmetry": 0.1, "isotope": "17O", "quadrupole_coupling_size_MHz": 10.5, "highest_NQR_line_MHz": 3.14}, "O3": {"Vzz_1e21_V_per_m2": -13.5, "asymmetry": 0.83, "isotope": "17O", "quadrupole_coupling_size_MHz": 8.36, "highest_NQR_line_MHz": 2.27}, "O4": {"Vzz_1e21_V_per_m2": -15.3, "asymmetry": 0.27, "isotope": "17O", "quadrupole_coupling_size_MHz": 9.45, "highest_NQR_line_MHz": 2.8}, "O5": {"Vzz_1e21_V_per_m2": -13.1, "asymmetry": 0.86, "isotope": "17O", "quadrupole_coupling_size_MHz": 8.12, "highest_NQR_line_MHz": 2.2}, "O6": {"Vzz_1e21_V_per_m2": 13.2, "asymmetry": 0.26, "isotope": "17O", "quadrupole_coupling_size_MHz": 8.2, "highest_NQR_line_MHz": 2.43}, "Cl1": {"Vzz_1e21_V_per_m2": 34.9, "asymmetry": 0.16, "Vzz_axis": "towards a neighbouring C", "isotope": "35Cl", "quadrupole_coupling_size_MHz": 69.0, "highest_NQR_line_MHz": 34.6}, "Cl2": {"Vzz_1e21_V_per_m2": 35.9, "asymmetry": 0.12, "Vzz_axis": "towards a neighbouring C", "isotope": "35Cl", "quadrupole_coupling_size_MHz": 70.9, "highest_NQR_line_MHz": 35.5}}}, "structure": {"cell": {"a": 9.828, "b": 15.208, "c": 6.166, "beta": 98.15}, "sites": [["K", "4e", 0.1845, 0.0579, 0.1559], ["H", "4e", 0.2103, 0.2114, 0.8088], ["H", "4e", 0.3341, 0.1108, 0.6603], ["H", "4e", 0.3629, 0.2109, 0.9253], ["H", "4e", 0.3755, 0.0228, 0.5508], ["H", "4e", 0.4985, 0.6555, 0.9578], ["C", "4e", 0.0503, 0.7347, 0.3473], ["C", "4e", 0.1059, 0.6798, 0.8677], ["C", "4e", 0.1517, 0.6573, 0.3782], ["C", "4e", 0.2481, 0.6614, 0.8993], ["C", "4e", 0.2968, 0.6769, 0.4084], ["C", "4e", 0.3441, 0.7385, 0.9218], ["O", "4e", 0.0741, 0.217, 0.191], ["O", "4e", 0.1058, 0.5822, 0.3771], ["O", "4e", 0.2872, 0.173, 0.8674], ["O", "4e", 0.3011, 0.5869, 0.9078], ["O", "4e", 0.3722, 0.0861, 0.5331], ["O", "4e", 0.4757, 0.7206, 0.9547], ["Cl", "4e", 0.0049, 0.0917, 0.6523], ["Cl", "4e", 0.4106, 0.5901, 0.4325]], "relaxed_in": "r²SCAN+rVV10", "starting_structure": "a measured one from the Crystallography Open Database"}, "ground_state": {"method": "r²SCAN+rVV10", "program": "dft", "energy_above_hull_meV_per_atom": 228, "magnetic_order": "none"}, "notes_on_the_results": {"notes": ["By Löwdin's projections, Cl1's p orbital along the axis of Vzz holds 1.26 electrons, and the two across it 1.92 each on average; Cl2's p orbital along the axis of Vzz holds 1.27 electrons, and the two across it 1.93 each on average. These counts move charge from anions to cations, so they compare only between sites with like neighbours, and to about 0.03 electron. In our tests such counts followed large changes of a gradient, but not always those of about 10%.", "Where the asymmetry is near 1, Vzz's sign and axis say little.", "The remaining notes are on the crystal's structure and ground state.", "Its volume ends 7% smaller than in the measured structure from which it began. The calculation leaves out thermal and zero-point expansion."]}, "run_times": {"this_property": ["r²SCAN+rVV10 single point with electric field gradients (80 atoms, 48 k-points): 42 s on 16 vCPUs (AMD EPYC).", "r²SCAN+rVV10 single point (80 atoms, 48 k-points): 65 s on 16 vCPUs (AMD EPYC).", "Together these used 29 vCPU-minutes."]}}